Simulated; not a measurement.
{"formula": "WMo", "space_group": "Cmmm", "property": "electron–phonon coupling and superconductivity", "method": {"name": "Harmonic phonons and their coupling to the electrons by linear response in PBEsol, with spin–orbit coupling, and then the isotropic Eliashberg equations, with an assumed μ* of 0.13, the conventional value (arXiv:cond-mat/9604124), which we take at the phonons' root mean square energy", "program": "dft", "known_error": "In our tests on 11 heavy superconductors it gave 0.4 to 3.4 times the measured transition temperatures, and typically 0.8 times."}, "notes": ["The mesh of phonons stands for a supercell 13 Å wide. The electrons' smearing of 0.4 eV, with which the phonons were calculated, can hide a weak charge-density wave. For the sums over the Fermi surface, the phonons and their coupling were interpolated onto a much denser mesh.", "The anisotropic transition temperature is from equations that let the gap vary over the Fermi surface, and follow the density of states away from the Fermi level.", "A transition temperature of zero means that none was found down to 0.1 K.", "It's in PBEsol since we don't run r²SCAN's linear response with spin–orbit coupling."], "caution": "Some of these results are doubtful; see the notes after them.", "values": {"electron_phonon_coupling_lambda": 0.34, "lambda_by_the_element_that_moves": {"W": 0.17, "Mo": 0.17}, "three_lowest_branches_share_of_lambda_percent": 50, "most_strongly_coupled_share_of_the_zone_that_gives_half_of_lambda_percent": 32, "superconducting_temperature_K": 0.0, "superconducting_temperature_at_other_mu_star_K": {"0.10": 0.33, "0.16": 0}, "superconducting_temperature_anisotropic_K": 0.15, "sommerfeld_coefficient_with_phonon_enhancement_mJ_per_K2_per_mol_of_formula_units": 3.1, "states_of_both_spins_at_fermi_level_per_eV_per_atom": 0.49, "plasma_energy_eV": 7.8, "root_mean_square_fermi_speed_1e6_m_per_s": 0.85, "coupling_weighted_logarithmic_mean_phonon_energy_meV": 21, "coupling_weighted_root_mean_square_phonon_energy_meV": 23, "lambda_times_mean_square_phonon_energy_meV2": 180, "phonon_energy_below_which_half_of_lambda_lies_meV": 22, "highest_phonon_energy_meV": 33}, "structure": {"cell": {"a": 3.159, "b": 4.471, "c": 4.468}, "sites": [["W", "2a", 0, 0, 0], ["Mo", "2c", 0.5, 0, 0.5]], "relaxed_in": "r²SCAN", "starting_structure": "a calculated one from the Materials Project"}, "ground_state": {"method": "r²SCAN", "program": "dft", "energy_above_hull_meV_per_atom": 7, "magnetic_order": "none"}, "notes_on_the_results": {"notes": ["The values aren't for the structure given, but for the one to which it relaxes again in PBEsol without spin–orbit coupling, where its volume is 1.6% smaller.", "With an eighth of the points on the mesh for the Fermi surface, λ comes out within 1%. The full mesh's density of states is within 3% of the converged one. The phonons' own mesh wasn't refined. The phonons were calculated directly at none of the wavevectors that would double the primitive cell, so an instability there could be missed.", "The remaining notes are on the crystal's structure and ground state.", "The crystal lies 7 meV per atom above another structure of this formula, one from OQMD in space group Pm-3m."]}, "run_times": {"this_property": ["PBEsol single point (2 atoms, 288 k-points): 2 s on 4 vCPUs (AMD EPYC 9R45).", "PBEsol relaxation, 2 runs (2 atoms): 7 s (2,916 k-points, 6 steps) and 11 s (6,912 k-points, 5 steps) on 4 vCPUs (AMD EPYC 9R45).", "PBEsol+SOC DFPT electron–phonon coupling with its ground state, Boltzmann resistivity and Eliashberg equations (2 atoms, 1,701 k-points, 63-point q-mesh, 32,256-point fine k- and q-mesh): 3.1 h on 60 vCPUs (Intel Xeon).", "Together these used 185 vCPU-hours."]}}